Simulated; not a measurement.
{"formula": "ZnAl2B28", "space_group": "P1", "property": "spin–orbit splittings at the band edges", "method": {"name": "r²SCAN with spin–orbit coupling", "program": "dft", "known_error": "In our tests on 11 semiconductors with no atom heavier than tellurium, r²SCAN's split-off energies were typically 5% under the measured ones (in Carrier and Wei, arXiv:cond-mat/0403409), while its gaps are usually too narrow, and its spin splittings have had only one test against measurement (Sakano et al., arXiv:1205.3005)."}, "notes": ["The bands, and so the gap, were made self-consistent with spin–orbit coupling, with no atom moved.", "But for a few atoms, the crystal's cell is nearly 2 copies of a smaller one. The smaller cell's bands and phonon branches are folded into this one's zone, so a gap may be direct, or a state or mode lie at Γ, only by that folding.", "Coordinates of k are in the reciprocal axes of the conventional cell."], "structure": {"cell": {"a": 7.149, "b": 7.157, "c": 10.94, "alpha": 102.21, "beta": 101.45, "gamma": 111.52}, "sites": [["Zn", "1a", -0.0017, -0.0049, -0.0004], ["Zn", "1a", 0.221, 0.5614, 0.3164], ["Al", "1a", 0.5534, 0.2108, 0.6353], ["Al", "1a", 0.5727, 0.4926, 0.9044], ["Al", "1a", 0.6101, 0.792, 0.1664], ["Al", "1a", 0.9356, 0.5506, 0.5933], ["B", "1a", 0.1855, 0.2798, 0.4456], ["B", "1a", 0.1862, 0.1252, 0.289], ["B", "1a", 0.1877, 0.7792, 0.9471], ["B", "1a", 0.1876, 0.6219, 0.7904], ["B", "1a", 0.2078, 0.1363, 0.5639], ["B", "1a", 0.2097, 0.383, 0.8153], ["B", "1a", 0.2108, 0.6326, 0.0647], ["B", "1a", 0.2161, 0.8916, 0.3153], ["B", "1a", 0.2249, 0.394, 0.9831], ["B", "1a", 0.2311, 0.9004, 0.4836], ["B", "1a", 0.3475, 0.14, 0.4394], ["B", "1a", 0.3441, 0.6355, 0.9437], ["B", "1a", 0.3553, 0.2991, 0.7248], ["B", "1a", 0.3578, 0.0451, 0.0406], ["B", "1a", 0.356, 0.6994, 0.6933], ["B", "1a", 0.3554, 0.7989, 0.2247], ["B", "1a", 0.3586, 0.2029, 0.1978], ["B", "1a", 0.3588, 0.5456, 0.5398], ["B", "1a", 0.393, 0.3113, 0.0667], ["B", "1a", 0.3991, 0.8162, 0.5673], ["B", "1a", 0.495, 0.0405, 0.1959], ["B", "1a", 0.499, 0.5384, 0.6934], ["B", "1a", 0.549, 0.2133, 0.9846], ["B", "1a", 0.5559, 0.6982, 0.3258], ["B", "1a", 0.552, 0.4642, 0.2344], ["B", "1a", 0.5529, 0.9631, 0.7365], ["B", "1a", 0.5551, 0.1981, 0.8238], ["B", "1a", 0.5577, 0.7201, 0.4864], ["B", "1a", 0.6171, 0.5483, 0.5658], ["B", "1a", 0.6192, 0.0471, 0.0656], ["B", "1a", 0.6185, 0.7934, 0.8147], ["B", "1a", 0.6225, 0.2942, 0.3152], ["B", "1a", 0.6236, 0.3122, 0.4754], ["B", "1a", 0.6195, 0.8115, 0.9761], ["B", "1a", 0.6756, 0.4692, 0.1083], ["B", "1a", 0.6812, 0.9744, 0.6068], ["B", "1a", 0.7767, 0.1959, 0.2339], ["B", "1a", 0.7803, 0.7021, 0.7341], ["B", "1a", 0.8166, 0.2142, 0.5729], ["B", "1a", 0.8137, 0.3061, 0.1024], ["B", "1a", 0.8159, 0.4635, 0.2597], ["B", "1a", 0.8145, 0.967, 0.7623], ["B", "1a", 0.8162, 0.8123, 0.6056], ["B", "1a", 0.82, 0.715, 0.0749], ["B", "1a", 0.8269, 0.3747, 0.8569], ["B", "1a", 0.8264, 0.874, 0.362], ["B", "1a", 0.9442, 0.1133, 0.3181], ["B", "1a", 0.9497, 0.6162, 0.8177], ["B", "1a", 0.9583, 0.1241, 0.4848], ["B", "1a", 0.9628, 0.6223, 0.9848], ["B", "1a", 0.962, 0.3723, 0.7379], ["B", "1a", 0.9657, 0.8775, 0.239], ["B", "1a", 0.9837, 0.3853, 0.0102], ["B", "1a", 0.9854, 0.2295, 0.8558], ["B", "1a", 0.9883, 0.7316, 0.3535], ["B", "1a", 0.9905, 0.8848, 0.5109]], "relaxed_in": "r²SCAN", "starting_structure": "a guess, made by putting other elements into another crystal's structure, and relaxing or resizing it with learned potentials"}, "values": {"r²SCAN_gap_without_the_coupling_eV": 0.83, "r²SCAN_gap_with_the_coupling_eV": 0.83, "valence_top_at": "near k = (−0.45, 0.4, 0.27)", "conduction_bottom_at": "near k = (0.03, −0.3, 0.63)", "valence_spin_splitting_meV": 1, "conduction_spin_splitting_meV": 2}, "ground_state": {"method": "r²SCAN", "program": "dft", "energy_above_hull_meV_per_atom": 0, "magnetic_order": "none"}, "notes_on_the_results": {"notes": ["Without the coupling, neither edge is a threefold level that lies clear of the other bands, so no split-off energy is given.", "Spins at the valence edge: the band's two branches lie within 1 meV of each other. The edge lies 0.177 Å⁻¹ from the zone-boundary point k = (0.5, −0.5, 0), where time reversal makes them meet, and 88 meV higher than the band there. That is more than the splitting, so the edge has been moved by something else, and no linear coefficient describes it.", "Spins at the conduction edge: the band's two branches lie 1.5 meV apart. The edge is a valley away from the k-points at which time reversal makes them meet, so it has no linear coefficient.", "The remaining notes are on the crystal's structure and ground state.", "At its size, the gap in r²SCAN is typically 20 to 40% too narrow, by our tests, and can be under half the real one."]}, "run_times": {"this_property": ["r²SCAN+SOC single point with band energies (62 atoms, 48 k-points, with a search for the band edges over many further k-points): 3.6 min on 16 vCPUs (AMD EPYC)."]}}